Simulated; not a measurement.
{"formula": "CrTiWO6", "space_group": "P4_2nm", "property": "refractive index and optical absorption", "method": {"name": "r²SCAN+U by independent particles, moved to HSE06's gap, without excitons, local fields, phonons or spin–orbit coupling", "program": "dft", "known_error": "We have no test on magnets, and in our tests on 54 other crystals with direct gaps over 1.2 eV, it missed the refractive index measured below the gap by 3% on average."}, "notes": ["Those differ slightly, which adds to the error of any difference between the runs, and can by itself fail a check.", "In a magnet one shift for all transitions is crude, and those within an ion's own shell, which colour many such crystals, are missing. If p, d or f levels of W form a band edge, spin–orbit coupling mixes them, which can brighten a weak or forbidden transition, though not one that parity forbids.", "Spin–orbit coupling, which is left out, may change the gap and this spectrum.", "The onsets share the error of HSE06's gap. In our tests on 44 magnetic insulators of 3d metals, HSE06 missed the measured gap, mostly an edge of absorption, by 0.7 eV on average, and was usually too wide.", "Coordinates of k are in the reciprocal axes of the conventional cell.", "The remaining notes are on the crystal's structure and ground state.", "The gap in r²SCAN+U may be too narrow, but a U on Mo or W can also open a gap in a crystal that is really a metal.", "The magnetic orders were compared without spin–orbit coupling, which is strong on W, and can change which is lowest.", "r²SCAN+U can choose the wrong magnetic order, or give one to a crystal that really has none."], "caution": "Some of these results are doubtful; see the notes after them.", "structure": {"cell": {"a": 4.573, "c": 9.117}, "sites": [["Cr", "2a", 0, 0, 0], ["Ti", "2a", 0, 0, 0.3384], ["W", "2a", 0, 0, 0.6665], ["O", "4c", 0.196, 0.196, 0.4956], ["O", "4c", 0.1961, 0.1961, 0.833], ["O", "4c", 0.2016, 0.2016, 0.167]], "relaxed_in": "r²SCAN+U (U = 1 eV on Cr, 1.4 eV on Ti and 3 eV on W)", "starting_structure": "a calculated one from the Alexandria database"}, "values": {"refractive_index_at_long_wavelengths": 2.64, "electronic_permittivity": 6.95, "refractive_index_at_589_nm": 3.03, "refractive_index_at_589_nm_by_polarisation": {"across c": 2.94, "along c": 3.25}, "birefringence_at_long_wavelengths": 0.119, "birefringence_at_589_nm": 0.318, "abbe_number": null, "onset_of_direct_absorption_at_1_per_μm_eV": 1.58, "onset_above_band_gap_eV": 0.5, "onset_of_direct_absorption_at_10_per_μm_eV": 2.08, "direct_absorption_at_589_nm_per_μm": 13, "efficiency_of_an_ideal_solar_cell_0.5_μm_thick_by_direct_absorption_percent": 20.9}, "ground_state": {"method": "r²SCAN+U", "program": "dft", "energy_above_hull_meV_per_atom": 6, "magnetic_order": "ferromagnetic"}, "notes_on_the_results": {"notes": ["Every transition is moved down by 0.13 eV, which makes the least direct gap 1.10 eV, as in HSE06. The band gap in HSE06 is 1.08 eV, and without phonons nothing is absorbed between the two.", "The transition across r²SCAN+U's least direct gap, at a point near k = (0.23, 0.23, 0.02), is forbidden or nearly so: its Kane energy 2|p|²/m is under 0.01 eV. The first transition at that point whose mean Kane energy is 1 eV or more lies 2.68 eV higher.", "Direct absorption that is under 1 per μm, but can still matter in a thick piece, begins at the least direct gap of 1.10 eV.", "The polarisations' onsets lie close together: their spread, from where one reaches 1 per μm to where all do, is 0.03 eV.", "Up to 8 eV, the mean ε₂, smoothed, has peaks of 2.8 at 2.1 eV, 3.6 at 2.7 eV, 6.9 at 4.2 eV and 7.1 at 5.0 eV.", "Light of 589 nm lies above the direct gap, so the index there is the real part of a complex one, which we haven't tested and which can change fast with the wavelength. The mean index rises by 0.0317 from 656 to 486 nm, for an Abbe number of 63.4, which doesn't count, since the crystal absorbs at or near those wavelengths.", "Sunlight (AM1.5G) offers 44.7 mA/cm² above the band gap of 1.08 eV, of which a film 500 nm thick on a mirror, with no reflection at its front, absorbs 29.4. With only the radiative loss of a perfect absorber with that gap, a film's efficiency would be 20.9%.", "HSE06 can hold up moments and open a false gap in a compound of a 4d or 5d metal that is really a metal, as many ruthenates and molybdates are."]}, "run_times": {"this_property": ["HSE06 single point with band energies (18 atoms, 75 k-points, bands at 6 k-points, spin-polarised): 53 s on 16 vCPUs (AMD EPYC).", "PBEsol+U single point, 2 runs (18 atoms, 18 k-points, spin-polarised): 11 s each on 4 vCPUs (AMD EPYC).", "PBEsol+U search for the lowest filling of the orbitals (18 atoms, 18 k-points, spin-polarised, light settings): 44 s on 4 vCPUs (AMD EPYC).", "HSE06 single point with band energies (18 atoms, 75 k-points, bands at 6 k-points, spin-polarised): 3.9 min on 16 vCPUs (AMD EPYC).", "r²SCAN+U single point with independent-particle optics, 2 runs (18 atoms, 196 k-points, spin-polarised): 1.7 min (1 k-point for the optics, 53 empty bands) and 15 min (76 empty bands) on 4 vCPUs (AMD EPYC).", "Together these used 2.5 vCPU-hours."]}}